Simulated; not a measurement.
{"formula": "Li2HfF6", "space_group": "P-31m", "property": "point defect", "of": {"defect": "O on F's site"}, "method": {"name": "r²SCAN supercell at one k-point, searched from several starting structures in PBEsol, relaxed in VASP, given its energies by single points in our DFT code, corrected for its size, and set against HSE06's band edges", "program": "VASP 6.6.1 for the supercells' structures, with our DFT code for their energies, our DFT code for the band edges and the permittivity, and pydefect 0.10.1 for the correction", "known_error": "Twenty-four acceptors' levels were 0.26 eV from measured ones on average, and mostly too deep; formation energies were 0.5 eV off for Schottky and Frenkel pairs, nearly all in halides, and a like calculation of neutral oxygen vacancies was 0.8 eV off. All those tests but the oxygen vacancies' had VASP's energies for the supercells, and not our DFT code's. The cells weren't relaxed again in our DFT code, which would usually change the energies only slightly. A capture's relaxation and emission peak are more sensitive to that."}, "notes": ["Charges from +3 to −1 were calculated, in a supercell of 72 atoms whose images lie 9.9 Å apart. There, at one mean-value k-point, away from Γ, VASP relaxed 18 defect structures with PBEsol, and then, with r²SCAN, the best at each charge that the defect held. A relaxation stops, often at its first step in the second functional, once it is predicted to gain under 4 meV more in the first or 8 meV in the second, and that gain is counted. One that runs out of steps may have up to 50 meV left. The size correction (after Kumagai and Oba) uses a static permittivity of 7.9 to 9.8 by axis.", "The remaining notes are on the crystal's structure and ground state.", "The gap of a halide in r²SCAN is typically 25 to 35% too narrow, by our tests."], "caution": "The crystal's structure or ground state is in some doubt; see the notes after the results.", "structure": {"cell": {"a": 4.942, "c": 4.62}, "sites": [["Li", "2c", "1/3", "2/3", 0], ["Hf", "1b", 0, 0, 0.5], ["F", "6k", 0.3293, 0, 0.2442]], "relaxed_in": "r²SCAN", "starting_structure": "a measured one from the Crystallography Open Database"}, "values": {"host_band_gap_eV": 9.9, "stable_charges": [2, 1, 0, -1], "transition_levels": [{"charges": "+2/+1", "above_valence_band_eV": 1.23, "below_conduction_band_eV": 8.67}, {"charges": "+1/0", "above_valence_band_eV": 2.3, "below_conduction_band_eV": 7.6}, {"charges": "0/-1", "above_valence_band_eV": 4.38, "below_conduction_band_eV": 5.52}], "formation_energy_with_fermi_level_at_valence_band_top_eV": {"+3": null, "+2": -1.33, "+1": null, "0": 2.2, "-1": 6.58}, "formation_energy_with_fermi_level_in_mid_gap_eV": 1.63, "growth_for_these_energies": {"favours_the_defect": "most", "chemical_potentials_from_elements_at_0_K_eV": {"O": -1.1, "F": -2.86}, "in_equilibrium_with": ["O₂ gas at 1000 K and 1 bar", "solid Li₄HfF₈ (structure by analogy)", "solid HfO₂ from the Materials Project"]}, "unpaired_electrons": {"+2": 1, "+1": null, "0": 1, "-1": 0}, "capture_of_a_carrier": {"charge_before": 0, "captures": "electron", "zero_phonon_line_eV": 5.52, "relaxation_energy_eV": null, "mean_phonon_energy_meV": null, "huang_rhys_factor": null, "classical_barrier_to_nonradiative_capture_eV": null, "emission_peak_if_radiative_eV": null, "emission_width_at_300_K_eV": null}}, "ground_state": {"method": "r²SCAN", "program": "our DFT code", "energy_above_hull_meV_per_atom": 0, "magnetic_order": "none"}, "notes_on_the_results": {"notes": ["Aligned by the mean electrostatic potential, HSE06's valence-band top lies 1.06 eV below r²SCAN's, and its conduction-band bottom 0.59 eV above r²SCAN's, whose gap is 8.25 eV with the supercell's settings. These values leave out spin–orbit coupling, which narrows the ground state's gap by 0.08 eV. Unless it is said below, a deep level stays put while those edges move, so its depth changes by that edge's shift.", "The formation energies and levels are from single points in our DFT code with r²SCAN, at the same k-point, on the structures that VASP relaxed: the perfect cell's and the defect's at charges of +3, +2, +1, 0 and −1. The elements' energies are our DFT code's too, as the chemical potentials are. The structures, the spins, the orbitals that decide which states count and the relaxation that follows a capture are VASP's. So are r²SCAN's own gap and band edges above, and the energy by which the perfect crystal traps a carrier, which therefore compares only roughly with the energies here.", "At a charge of −1, it has 2 Li at 1.86 Å and 1 Hf at 1.86 Å, where F had 2 Li at 2.00 Å and 1 Hf at 2.01 Å. At a charge of 0, with one unpaired electron and 89% of the atoms' spin on one O, it has 2 Li at 2.00 Å and 1 Hf at 2.06 Å, where F had 2 Li at 2.00 Å and 1 Hf at 2.01 Å. At a charge of +1, with two unpaired electrons and 85% of the atoms' spin on one O, it has 2 Li at 2.22 to 2.30 Å, 1 Hf at 2.34 Å and 3 F at 2.55 to 2.69 Å, where F had 2 Li at 2.00 Å, 1 Hf at 2.01 Å and 2 F at 2.78 to 2.82 Å. At a charge of +2, with one unpaired electron and 76% of the atoms' spin on one O, it has 1 F at 1.37 Å, where F had 2 Li at 2.00 Å and 1 Hf at 2.01 Å (of which 2 Li are now 2.47 to 2.56 Å away and 1 Hf is now 2.45 Å away), and lies 0.6 Å off the site, and one F atom has moved 0.9 Å towards the defect's site.", "At a charge of 0 the defect can capture an electron from the conduction-band bottom, which frees 5.52 eV. The energy that the atoms then give to phonons is too sensitive to the small forces that were left on the initial structure, so it isn't given, and nor is what follows from it. Any error in HSE06's gap passes into these energies. The electron is taken from its band's edge, though by this method it first traps itself in this crystal, by 1.51 eV, which would lower the zero-phonon line by as much.", "F₂ and O₂ are taken as no richer than at 1000 K and 1 bar, and all else is at 0 K. With the Fermi level near enough to the valence-band top, or less than 3.32 eV below the conduction-band bottom, its energy is below zero, so it would form until it had pushed the Fermi level back.", "The size correction reaches 1.9 eV, so the energy at a charge of +3 is less sure. By this method, the last hole at a charge of +2 is bound hardly more deeply, if at all, than one that traps itself in the perfect crystal, which gains 2.02 eV with its self-interaction avoided. So it may belong or pass to the host, and that charge may not be stable. Each charge's spin was chosen at a k-point that splits degenerate levels, and in PBEsol unless another came close there, so a higher one may be the true one. Only the nearest neighbours are listed, so longer bonds may be left out. HSE06 often makes so wide a gap too narrow, by a few tenths of an eV or, in the widest, by over 2 eV, so levels may lie further from one edge or both than is given, and one just inside the true gap may be missed. The edges' error also passes into the formation energies of charged states, and of those with a shallow or localised carrier.", "With two or more holes, this defect may have a lower structure than the search found, since the atoms around it can then bond or move in more ways than were tried. So the values that this is likeliest to change aren't given, and the others are for the structures that were found.", "The remaining notes are on the crystal's structure and ground state.", "Learned potentials relaxed some other structures of this formula and put them higher, and DFT didn't calculate them, so one may still be lower."]}, "run_times": {"this_property": ["Our DFT code, r²SCAN single point (9 atoms, 5×5×5 k-mesh): 7 s on 4 vCPUs (Intel Xeon).", "Our DFT code, HSE06 single point with band energies (9 atoms, 4×4×4 k-mesh, bands at 2 k-points): 8 s on 16 vCPUs (AMD EPYC).", "Our DFT code, r²SCAN single point with band energies (9 atoms, 252 k-points, bands at 4 k-points): 10 s on 4 vCPUs (Intel Xeon).", "Our DFT code, r²SCAN DFPT Γ-point phonons, permittivity and Born charges with their ground state (9 atoms, 5×5×5 k-mesh, further k-points of its own for the field's response): 13 s on 16 vCPUs (Intel Xeon).", "pydefect, finite-size charge corrections, 22 runs: 2 to 3 s each on 4 vCPUs (AMD EPYC), summing to 47 s.", "Our DFT code, r²SCAN single point, 6 runs (72 atoms, 1 k-point): from 16 s (charged cell) to 30 s (spin-polarised) on 4 vCPUs (Intel Xeon), summing to 2.4 min.", "Its runs, timed or not, include those on the perfect crystal, and any on an element, but not those behind its hull of competing phases."]}}